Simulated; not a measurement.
{"formula": "Ba2GeSe2S2", "space_group": "P2_1/m", "property": "band gap under pressure", "method": {"name": "r²SCAN+rVV10, from cells of slightly less and more volume with the shape and atoms relaxed, at 0 K", "program": "dft", "known_error": "In our tests of r²SCAN on nine mostly stiff crystals without moments, the gap's dE/d ln V was on average 1.0 eV from the measured one and its dE/dP 7 meV per GPa, though a soft crystal's error per GPa can be many times that."}, "notes": ["The remaining notes are on the crystal's structure and ground state.", "The gap in r²SCAN+rVV10 is typically 20 to 30% too narrow, by our tests."], "caution": "Some of these results are doubtful; see the notes after them.", "values": {"gap_slope_with_pressure_meV_per_GPa": -97.4, "gap_slope_with_log_volume_eV": 2.86, "least_direct_gap_slope_with_log_volume_eV": null, "hydrostatic_bulk_modulus_GPa": 29.4}, "structure": {"cell": {"a": 6.668, "b": 7.05, "c": 9.115, "beta": 109.85}, "sites": [["Ba", "2e", 0.1761, 0.25, 0.4079], ["Ba", "2e", 0.2943, 0.25, 0.9603], ["Ge", "2e", 0.7007, 0.25, 0.7809], ["Se", "4f", 0.4759, 0.513, 0.7143], ["S", "2e", 0.8575, 0.25, 0.0404], ["S", "2e", 0.9224, 0.25, 0.6478]], "relaxed_in": "r²SCAN+rVV10", "starting_structure": "a calculated one from the Open Quantum Materials Database"}, "ground_state": {"method": "r²SCAN+rVV10", "program": "dft", "energy_above_hull_meV_per_atom": 36, "band_gap_eV": 2.11, "magnetic_order": "none"}, "notes_on_the_results": {"notes": ["With 2% less and more volume (steps of 0.02 in ln V), and the shape and atoms relaxed, the pressure changes by +0.62 and −0.55 GPa, which is a bulk modulus of 29.4 GPa. Each 1% of volume changes a by 0.61%, b by 0.30% and c by 0.00%, and the angles too.", "The r²SCAN+rVV10 gap changes by −59 meV when squeezed and by +56 meV when stretched, so dE/d ln V is 2.86 eV and dE/dP is −97.4 meV per GPa.", "The least direct gap changes by −57 meV when squeezed and by +32 meV when stretched. Those make no single slope. The squeezed side alone gives a dE/d ln V of 2.84 eV and the stretched side 1.62, and neither counts as a result.", "The remaining notes are on the crystal's structure and ground state.", "The crystal lies 36 meV per atom above another structure of this formula, one from OQMD in space group P2_1/m too but with its atoms arranged differently."]}, "run_times": {"this_property": ["r²SCAN+rVV10 relaxation in a fixed cell, 9 runs (14 atoms, 96 k-points): from 13 s (3 steps) to 53 s (6 steps) on 16 vCPUs, summing to 3.6 min.", "r²SCAN+rVV10 single point with band energies, 3 runs (14 atoms, 24 k-points): from 6 s to 11 s (both of those: bands at 39 k-points) on 16 vCPUs (AMD EPYC), summing to 25 s.", "Together these used 65 vCPU-minutes."]}}